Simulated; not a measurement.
{"formula": "Ga2O3", "space_group": "R-3c", "property": "a dopant's or impurity's charge states, levels and formation energy", "of": {"defect": "interstitial Si"}, "series": ["Guests between the atoms in Ga2O3 (R-3c)", "Si between the atoms in different crystals"], "results": {"r²SCAN": {"method": {"name": "r²SCAN supercell at one k-point, searched from several starting structures in PBEsol, corrected for its size, and set against HSE06's band edges, with the energies of the states that are stable or nearly so from a larger supercell of 190 atoms", "program": "VASP 6.6.1 for the supercells and the alignment of the band edges, and our DFT code for the host's permittivities, gap in HSE06 and competing phases, with our own scripts for the search, the relaxations and the size correction", "known_error": "As it's run here, against 10 measured levels of interstitials (all in Si or Ge), this method was 0.08 eV off on average, or 7% of the gap (18% at worst), where guessing mid-gap is 27% off. Any that it didn't find in the gap (2) count as at its edge. That passed our mark. The tests of the method as it's run here weren't blind: the calculation, and our rules for which values count, were refined after results on those cases had been seen, though nothing was fitted to them. Formation energies were checked only for 8 interstitial 3d metals in Si, and were 0.43 eV (16%) from measured ones on average, and mostly too low.", "formation_energies": "They are VASP's, all lowered by 0.31 eV, which is our DFT code's difference from it on single points at a charge of +4, each with its own elements. That is because VASP's PAW files here are lighter. The codes' difference can change with the guest's valence and bonds, so at another charge most of that shift may not apply."}, "values": {"host_band_gap_in_HSE06_eV": 4.64, "stable_charges": [4, 2, 1, 0], "further_charges_may_be_stable": true, "transition_levels": [{"charges": "+4/+2", "above_valence_band_eV": 3.92, "below_conduction_band_eV": 0.72}, {"charges": "+2/+1", "rests_on": "a hydrogen-like model with r²SCAN's band mass", "above_valence_band_eV": 4.57, "below_conduction_band_eV": 0.07, "kind": "shallow donor"}, {"charges": "+1/0", "rests_on": "a hydrogen-like model with r²SCAN's band mass", "above_valence_band_eV": 4.62, "below_conduction_band_eV": 0.02, "kind": "shallow donor"}], "formation_energy_with_fermi_level_at_valence_band_top_eV": {"+4": -9.18, "+3": -4.81, "+2": -1.33, "+1": 3.23, "0": 7.85}, "formation_energy_with_fermi_level_in_mid_gap_eV": 0.1, "growth_for_these_energies": {"favours_the_defect": "most", "chemical_potentials_from_elements_at_0_K_eV": {"Si": -2.39}, "in_equilibrium_with": ["solid GaO from our own calculations", "solid SiO₂ from the Materials Project"]}}, "bader_charges": {"method": "Bader's partition of r²SCAN's density in our DFT code, on VASP's structures and spins, in units of e. They are usually much smaller than formal charges.", "by_the_cell's_charge": {"+4": {"guest": 3.32, "nearest_neighbours": [{"element": "O", "count": 6, "mean_charge": -1.47, "in_the_perfect_crystal": -1.34}]}, "+2": {"guest": 2.33, "nearest_neighbours": [{"element": "O", "count": 3, "mean_charge": -1.51, "in_the_perfect_crystal": -1.34}]}}}, "second_code": {"method": "Our DFT code repeated the stable states in r²SCAN as single points on VASP's structures and spins, with its own PAW files and its own energies of the elements. It then searched each for a lower electronic state, with the spin free and the atoms held. The structures, the band edges, any change in a larger supercell and any hydrogen-like estimate are taken from the first calculation, so those aren't checked.", "levels_above_valence_band": {"(+4/+2)": {"VASP_eV": 3.92, "dft_eV": 3.97, "difference_as_percent_of_the_gap": 0.9}}, "formation_energy_from_the_elements_in_mid_gap": {"dft_eV": -2.29, "difference_as_percent": -15.7}, "search_by_charge": {"+4": "It found no state more than 0.05 eV lower.", "+2": "It found no state more than 0.05 eV lower."}}}, "HSE06": {"method": {"name": "HSE06 supercell at one k-point, with the atoms relaxed from where r²SCAN left them after a search in PBEsol, and corrected for its size, with r²SCAN's changes of energy in a larger supercell of 190 atoms", "program": "Our DFT code, after the semilocal runs in VASP 6.6.1, with our own scripts for the search, the relaxations and the size correction", "known_error": "As it's run here, against 9 measured levels of interstitials (all in Si or Ge), this method was 0.13 eV off on average, or 12% of the gap (28% at worst), where guessing mid-gap is 26% off. Any that it didn't find in the gap (2) count as at its edge. That missed our pass mark, since it lacked over a fifth of the levels. It gave no value for 1 more. The tests of the method as it's run here weren't blind: the calculation, and our rules for which values count, were refined after results on those cases had been seen, though nothing was fitted to them."}, "values": {"host_band_gap_eV": 4.64, "stable_charges": null, "transition_levels": [{"charges": "+4/+2", "above_valence_band_eV": null, "below_conduction_band_eV": null}, {"charges": "+2/+1", "above_valence_band_eV": null, "below_conduction_band_eV": null}, {"charges": "+1/0", "above_valence_band_eV": null, "below_conduction_band_eV": null}]}}, "DD-RSH-CAM": {"method": {"name": "DD-RSH-CAM supercell at one k-point, with the atoms relaxed from where r²SCAN left them after a search in PBEsol, and corrected for its size, with r²SCAN's changes of energy in a larger supercell of 190 atoms", "program": "Our DFT code, after the semilocal runs in VASP 6.6.1, with our own scripts for the search, the relaxations and the size correction", "known_error": "As it's run here, against 9 measured levels of interstitials (all in Si or Ge), this method was 0.23 eV off on average, or 20% of the gap (54% at worst), and mostly too high, where guessing mid-gap is 26% off. Any that it didn't find in the gap (2) count as at its edge. That missed our pass mark, since it lacked over a fifth of the levels. It gave no value for 1 more. The tests of the method as it's run here weren't blind: the calculation, and our rules for which values count, were refined after results on those cases had been seen, though nothing was fitted to them."}, "values": {"host_band_gap_eV": 5.89, "stable_charges": [4, 2, 0], "further_charges_may_be_stable": true, "transition_levels": [{"charges": "+4/+2", "above_valence_band_eV": 4.95, "below_conduction_band_eV": 0.95}, {"charges": "+2/0", "above_valence_band_eV": 5.73, "below_conduction_band_eV": 0.16}]}}}, "formation_energy_from_the_elements_in_mid_gap": {"about": "The guest comes from its element at 0 K, and any atom that it replaces returns to its own, so no compound limits their chemical potentials. The Fermi level is in the middle of HSE06's gap, and each method has its own lowest charge there. The elements have r²SCAN's structures and magnetic orders in each method, but for weak moments and moves worth under 0.05 eV, and any change that r²SCAN found in a larger supercell is added in each. Unless it's noted otherwise, the r²SCAN and rev-vdW-DF2 values are VASP's, shifted by our DFT code's difference from it on single points in r²SCAN. The HSE06 value comes from the same code and supercells as its levels, with no dispersion forces. The rev-vdW-DF2 value comes from single points in VASP on r²SCAN's structures and spins, at each charge within 0.5 eV of the lowest in r²SCAN. HSE06's and rev-vdW-DF2's formation energies haven't been checked against measurements. The shift of VASP's values is 0.31 eV downwards.", "r²SCAN": {"program": "VASP, shifted towards our DFT code", "charge": 4, "energy_eV": -2.29}, "HSE06": {"program": "our DFT code", "charge": 4, "energy_eV": -2.56, "by_charge_with_fermi_level_at_valence_band_top_eV": {"+4": -11.84}}, "rev-vdW-DF2": {"program": "VASP, shifted towards our DFT code", "charge": 4, "energy_eV": -2.13}, "agreement": {"on_the_sign": "they agree", "spread_eV": 0.43, "spread_as_percent_of_the_mean_size": 18}}, "explaining_quantities": {"about": "These are for the first supercell, and the charges that came out stable, except those whose energy is only an estimate. Each functional relaxes from the last one's structure, and stops once it's predicted to gain under 8 meV more (16 in r²SCAN, after its first step), so distances may be a few hundredths of an Å off its own minimum, or still the last one's. One k-point can split bonds that should be equal, by as much as 6% for a soft centre in a narrow gap, and so a splitting of that size doesn't show a real distortion. A guest's move off its site may be false too. Orbitals are Kohn–Sham ones at the supercell's one k-point, which misses the band edges, and count from that functional's own valence-band top with no correction for the cell's charge, so they aren't transition levels. The nearest atoms needn't all be bonded.", "host_band_edges_on_r²SCAN's_structure_with_the_mean_potentials_aligned": {"r²SCAN": {"valence_band_top_eV": 0.0, "conduction_band_bottom_eV": 3.54}, "HSE06": {"valence_band_top_eV": -0.8, "conduction_band_bottom_eV": 3.83}}, "host_static_permittivity_in_r²SCAN_principal_values": [12.3, 12.3, 18.1], "r²SCAN": {"moments_and_shares": "within VASP's atomic spheres", "by_charge": {"+4": {"nearest_atoms_Å": {"O": [1.79, 1.79, 1.8, 1.8, 1.8, 1.8]}, "largest_move_of_a_host_atom_Å": 0.48, "the_cell's_moment_μB": 0, "highest_filled_orbital": {"eV": -0.18, "percent_on_the_guest": 0}, "lowest_empty_orbital": {"eV": 4.45, "percent_on_the_guest": 0}}, "+2": {"nearest_atoms_Å": {"O": [1.65, 1.65, 1.65], "Ga": [2.2]}, "largest_move_of_a_host_atom_Å": 1.45, "the_cell's_moment_μB": 0, "highest_filled_orbital": {"eV": 2.7, "percent_on_the_guest": 19}, "lowest_empty_orbital": {"eV": 4.65, "percent_on_the_guest": 1}}}}, "HSE06": {"moments_and_shares": "Hirshfeld's and Voronoi's, in our DFT code", "by_charge": {"+4": {"is_settled": false, "nearest_atoms_Å": {"O": [1.79, 1.79, 1.79, 1.79, 1.79, 1.79]}, "largest_move_of_a_host_atom_Å": 0.48, "the_cell's_moment_μB": 0, "highest_filled_orbital": {"eV": -0.18, "percent_on_the_guest": 0}, "lowest_empty_orbital": {"eV": 5.62, "percent_on_the_guest": 0}}, "+2": {"is_settled": false, "nearest_atoms_Å": {"O": [1.65, 1.65, 1.65], "Ga": [2.18]}, "largest_move_of_a_host_atom_Å": 1.47, "the_cell's_moment_μB": 0, "highest_filled_orbital": {"eV": 2.85, "percent_on_the_guest": 27}, "lowest_empty_orbital": {"eV": 5.77, "percent_on_the_guest": 1}}}}, "DD-RSH-CAM": {"moments_and_shares": "Hirshfeld's and Voronoi's, in our DFT code", "by_charge": {"+4": {"nearest_atoms_Å": {"O": [1.78, 1.78, 1.78, 1.78, 1.78, 1.78]}, "largest_move_of_a_host_atom_Å": 0.47, "the_cell's_moment_μB": 0, "highest_filled_orbital": {"eV": -0.2, "percent_on_the_guest": 0}, "lowest_empty_orbital": {"eV": 6.93, "percent_on_the_guest": 0}}, "+2": {"nearest_atoms_Å": {"O": [1.64, 1.64, 1.64], "Ga": [2.19]}, "largest_move_of_a_host_atom_Å": 1.48, "the_cell's_moment_μB": 0, "highest_filled_orbital": {"eV": 3.23, "percent_on_the_guest": 28}, "lowest_empty_orbital": {"eV": 7.1, "percent_on_the_guest": 1}}, "0": {"nearest_atoms_Å": {"O": [1.78, 1.78, 1.78], "Ga": [2.18, 2.19]}, "largest_move_of_a_host_atom_Å": 0.77, "the_cell's_moment_μB": 0, "highest_filled_orbital": {"eV": 3.91, "percent_on_the_guest": 26}, "lowest_empty_orbital": {"eV": 7.38, "percent_on_the_guest": 2}}}}}, "structure": {"host": {"relaxed_in": "r²SCAN", "relaxed_by": "our DFT code", "cell": {"a": 4.986, "c": 13.444}, "sites": [["Ga", "12c", 0, 0, 0.1446], ["O", "18e", 0.3036, 0, 0.25]], "starting_structure": "a measured one from the Crystallography Open Database"}, "defect_in_r²SCAN": {"supercell_vectors_Å": [[-4.986, -8.635, 0.0], [-9.971, 0.0, 0.0], [-4.986, -2.878, -8.962]], "the_16_nearest_atoms_from_the_guest_by_charge_Å": {"+4": [["O", 0.73, -1.27, 1.03], ["O", -0.73, 1.27, -1.03], ["O", -0.74, -1.27, -1.03], ["O", 0.74, 1.27, 1.03], ["O", 1.47, 0.0, -1.03], ["O", -1.47, 0.0, 1.03], ["Ga", 0.0, 0.0, 2.43], ["Ga", 0.0, 0.0, -2.43], ["Ga", -2.56, 1.46, -0.32], ["Ga", -0.01, 2.95, 0.32], ["Ga", 2.56, -1.47, 0.32], ["Ga", -2.55, -1.49, 0.32], ["Ga", 2.55, 1.48, -0.32], ["Ga", 0.01, -2.95, -0.32], ["O", 1.47, 2.86, -1.1], ["O", -3.21, -0.16, -1.1]], "+2": [["O", -1.59, 0.09, 0.44], ["O", 0.71, -1.42, 0.44], ["O", 0.87, 1.33, 0.44], ["Ga", 0.0, 0.0, -2.2], ["O", -1.1, 1.57, -2.11], ["O", -0.81, -1.74, -2.11], ["O", 1.9, 0.16, -2.11], ["Ga", 2.52, 1.44, -0.61], ["Ga", -0.02, -2.9, -0.61], ["Ga", -2.51, 1.47, -0.6], ["Ga", 2.48, -1.43, 1.16], ["Ga", -0.01, 2.87, 1.16], ["Ga", -2.48, -1.44, 1.16], ["O", 1.76, -0.14, 2.57], ["O", -0.77, 1.59, 2.57], ["O", -1.0, -1.46, 2.57]]}}}, "notes": {"on all the methods": ["Charges from +4 to 0 were calculated, in a supercell of 80 atoms whose images lie 10.0 Å apart. There, at one mean-value k-point, away from Γ, VASP relaxed 81 defect structures with PBEsol, and then, with r²SCAN, the best at each charge that the defect held. A relaxation stops, often at its first step in the second functional, once it is predicted to gain under 4 meV more in the first or 8 meV in the second (16 after its first step), and that gain is counted. One that runs out of steps may have up to 50 meV left. The size correction (after Kumagai and Oba) uses a static permittivity of 12.3 to 18.1 by axis. Of the structures in PBEsol, 48 began from random places, at charges of +4, +3, +2 and 0, and seven of these came to no usable end. Where PBEsol left other forms near the best there, the lowest few were relaxed in r²SCAN too. Last, eight in PBEsol began from the best structure of a nearby charge. That stage found no clearly lower state that is counted.", "No run was made at a negative charge, since the search stops where PBEsol shows no level of the defect's own for more electrons, so such a state isn't ruled out.", "Only its likeliest places and some random ones were calculated, so a lower one may have been missed.", "A guest that takes a host atom's site, and leaves that atom between the others, can count as this defect too, but the search often misses such forms. The values aren't compared with those of the two as separate defects, which may cost less.", "Only the nearest neighbours are listed, so longer bonds may be left out.", "Every value leaves out spin–orbit coupling, which in r²SCAN hardly changes the host's gap.", "The host was relaxed with its symmetry kept. On a coarser k-mesh that both codes took, VASP's gap with the supercell's PAW files differs from our DFT code's in HSE06 by −0.019 eV (−0.4%), and in DD-RSH-CAM by −0.041 eV (−0.7%). The conduction-band bottom is set by our DFT code's gap, so depths below it from VASP's cells would change by as much against VASP's own.", "DD-RSH-CAM's share of exact exchange comes from the electronic permittivity in r²SCAN, and wasn't made self-consistent. Fitted to the screening in the random-phase approximation on r²SCAN's bands, its inverse range is 1.53 Å⁻¹.", "The search can still miss a lower structure. In 91 settled defects of a random sample, twelve further random starting structures at each charge that they held lowered the least energy at some Fermi level by over 0.1 eV in 11, in r²SCAN's first supercell. The median of those falls was 0.4 eV (17% of the gap), and the largest 1.9 eV. Counting unstable charges too, 27 of 424 states fell by over 0.1 eV. This record's values include no such further random structures.", "To scale any error here, 0.1 eV is 2.2% of this crystal's gap in HSE06. The tests and other runs of ours that the methods' notes cite mostly used earlier builds of the programs."], "on r²SCAN": ["Aligned by the mean electrostatic potential, HSE06's valence-band top lies 0.80 eV below r²SCAN's, and its conduction-band bottom 0.29 eV above r²SCAN's, whose gap is 3.54 eV with the supercell's settings. Unless it is said below, a deep level stays put while those edges move, so its depth changes by that edge's shift.", "With r²SCAN, VASP also relaxed the states that are stable or nearly so in a larger supercell, of 190 atoms whose images lie 13.3 Å apart, and corrected them likewise. That changed their energies by −0.01 eV at +4, −0.11 eV at +3 and −0.27 eV at +2. The results include those changes, while the structures and the relaxation that follows a capture are the first cell's. Any other charge takes the change of the nearest one that was repeated. Counting from the valence-band top, the first cell alone gave (+4/+2) at 4.05 eV; (+2/+1) shallow, about 0.071 eV from the conduction-band bottom by a hydrogen-like model; (+1/0) shallow, about 0.018 eV from the conduction-band bottom by a hydrogen-like model. A still larger cell might move (+4/+2) by up to as much again, either way.", "The level (+4/+2) takes more than one electron at once (negative U), and there the charge +3 lies 0.45 eV higher. The level (+2/+1) is shallow: no deeper state of its electron was found by a search that began in PBEsol, and a hydrogen-like model with a calculated band mass of 0.26 free-electron masses binds it by roughly 0.071 eV. The level (+1/0) is shallow: no deeper state of its electron was found by a search that began in PBEsol, and a hydrogen-like model with a calculated band mass of 0.26 free-electron masses binds it by roughly 0.018 eV.", "At a charge of +2, it has 3 O at 1.65 Å, and one Ga atom has moved 1.5 Å away from it. At a charge of +4, it has 6 O at 1.80 Å.", "At a charge of 0 it or the atoms near it can rearrange, but the best such structure that was found misses being stable by 0.34 eV where it comes nearest: it has 3 O at 1.77 Å, and 2 Ga atoms have moved 0.8 Å away from it.", "From its element at 0 K, whatever else that would form, it costs 2.39 eV less.", "Of that relaxation, 0.54 eV is the correction for the cell's size, mostly for the ions' polarisation beyond it. The motion and its forces are only those within the cell. By the forces that set off that motion, the phonons' mean energy is 70 meV, and so the Huang–Rhys factor is 22. That makes the band 0.78 eV wide at half its height in the cold, and 0.83 eV at 300 K. The two states' parabolas cross 0.59 eV up, which is the classical barrier to capture without light. Any error in HSE06's gap passes into these energies. That isn't among the levels above, since the state at a charge of +3 misses being stable by 0.45 eV where it comes nearest. In that state, with one unpaired electron and 32% of the atoms' spin on one Si, it has 3 O at 1.63 Å, and 2 Ga atoms have moved 1.4 to 1.5 Å away from it. Stiff modes rule the phonons' mean energy, so the Huang–Rhys factor is a lower bound. The hole is taken from its band's edge, though by this method it first traps itself in this crystal, by 0.56 eV, which would lower the zero-phonon line by as much. In our tests of an earlier version of this method in GaN, emission peaks were 0.15 to 0.9 eV too low, or 4 to 26% of its gap.", "O₂ is taken as no richer than at 1000 K and 1 bar, and all else is at 0 K. With the Fermi level less than 2.29 eV above the valence-band top its energy is below zero, so it would form until it had pushed the Fermi level back.", "The size correction reaches 3.0 eV in the first supercell, so the energy at a charge of +4 and +3 is less sure. HSE06 often makes so wide a gap too narrow, by a few tenths of an eV or, in the widest, by over 2 eV, so levels may lie further from one edge or both than is given, and one just inside the true gap may be missed. The edges' error also passes into the formation energies of charged states, and of those with a shallow or localised carrier.", "The chemical potentials rest on energies at 0 K in r²SCAN, by our DFT code, of the elements, the host and any competing phases, each relaxed within its symmetry and searched for lower magnetic states in small cells. Those phases were picked from lists of known and predicted crystals by earlier calculations and learned potentials' estimates, so one may have been missed. Unmeasured cells that seem to be only the host with a little of the guest weren't counted.", "The potentials depend on a compound of which our lists have no measured structure. If it isn't really so stable, the defect would usually cost less.", "By these energies, which may misrank them, this crystal lies at least 17 meV per atom above another form of its formula. Competing phases that are at least four fifths that formula were raised by as much for that part of their atoms, or that difference would count many times over."], "on HSE06": ["Our DFT code then relaxed the perfect cell and six of the defect's structures in HSE06, on the same lattice. The perfect cell's atoms hardly moved. The valence-band top and the gap of 4.64 eV are HSE06's by our DFT code for the crystal's own cell, whose atoms were relaxed likewise, but on a k-mesh and with its symmetry kept. That hardly changed the gap.", "At each structure's end our DFT code searched for a lower electronic state, with the net spin free. The atoms were held in that search, so it can miss a state that is lower only once they have moved. For the states that count it found none more than 0.03 eV lower.", "With r²SCAN, VASP also relaxed the states that are stable or nearly so in a larger supercell, of 190 atoms whose images lie 13.3 Å apart, and corrected them likewise. That changed their energies by −0.01 eV at +4, −0.11 eV at +3 and −0.27 eV at +2. HSE06 wasn't run in that cell, and its energies at those charges are given the same changes. A still larger cell might move a level by up to as much again, either way. Any other charge takes the change of the nearest one that was repeated.", "As the Fermi level rises through the gap, the defect's charge seems to go from +4 to +2, then +1, then 0. (+4/+2) isn't settled: at a charge of +3, no state was found that holds its electron, but with a calculated band mass of 0.26 free-electron masses that would be bound too tightly for a hydrogen-like model. Whatever that state's energy, the charges +4 and +2 cross 4.05 eV above the valence-band top and 0.59 eV below the conduction-band bottom. The charge of +2 may not be stable at all, since the state at a charge of +3 may lie lower. (+2/+1) is shallow: no deeper state of its electron was found, and a hydrogen-like model with a calculated band mass of 0.26 free-electron masses binds it by roughly 0.071 eV. (+1/0) is shallow: no deeper state of its electron was found, and a hydrogen-like model with a calculated band mass of 0.26 free-electron masses binds it by roughly 0.018 eV. No negative state was found to be stable in the gap.", "Counting from the valence-band top, the study from r²SCAN's energies, in the same gap, has (+4/+2) at 3.92 eV; (+2/+1) shallow, about 0.071 eV from the conduction-band bottom by a hydrogen-like model; (+1/0) shallow, about 0.018 eV from the conduction-band bottom by a hydrogen-like model.", "At a charge of +2, it has 3 O at 1.65 Å, and one Ga atom has moved 1.5 Å away from it. At a charge of +4, it has 6 O at 1.79 Å.", "At a charge of 0 it can rearrange, but the best such structure that was found misses being stable by 0.36 eV where it comes nearest: it has 3 O at 1.78 Å and 1 Ga at 2.16 Å, and 2 Ga atoms have moved 0.8 Å away from it.", "The defect's own relaxation in HSE06 gained 0.02 eV at +4, 0.02 eV at +3, 0.03 eV at +2, 0.14 eV at +1 and 0.03 eV at 0.", "These further numbers aren't settled. Another state at a charge of +1 isn't counted, since some of the charge is in a band. If it is counted, then by HSE06's own states, at +4, +3, +2, +1 and 0, (+4/+3) lies 0.11 eV inside the conduction band, and (+2/+1) lies 0.66 eV inside the conduction band. The energy of so spread an electron depends on the cell. At its one k-point, the perfect crystal's lowest empty level lies 1.18 eV above the conduction-band bottom, and the electron gains up to 0.17 eV by exchange with itself.", "HSE06 often makes so wide a gap too narrow, by a few tenths of an eV or, in the widest, by over 2 eV, so levels may lie further from one edge or both than is given, and one just inside the true gap may be missed."], "on DD-RSH-CAM": ["Our DFT code then relaxed the perfect cell and six of the defect's structures in DD-RSH-CAM, on the same lattice. The perfect cell's atoms moved by up to 0.01 Å, which gained 0.00 eV, and the defect's structures were given the same moves beforehand. The valence-band top and the gap of 5.89 eV are DD-RSH-CAM's by our DFT code for the crystal's own cell, whose atoms were relaxed likewise, but on a k-mesh and with its symmetry kept. That hardly changed the gap. DD-RSH-CAM's share of exact exchange falls from 100% at short range to 25% at long range, which is the inverse of the crystal's electronic permittivity, and is half way between at 0.3 Å.", "At each structure's end our DFT code searched for a lower electronic state, with the net spin free. The atoms were held in that search, so it can miss a state that is lower only once they have moved. For the states that count it found none more than 0.03 eV lower.", "With r²SCAN, VASP also relaxed the states that are stable or nearly so in a larger supercell, of 190 atoms whose images lie 13.3 Å apart, and corrected them likewise. That changed their energies by −0.01 eV at +4, −0.11 eV at +3 and −0.27 eV at +2. DD-RSH-CAM wasn't run in that cell, and its energies at those charges are given the same changes. A still larger cell might move a level by up to as much again, either way. Any other charge takes the change of the nearest one that was repeated.", "As the Fermi level rises through the gap, the defect's charge goes from +4 to +2, then 0. (+4/+2) lies 4.95 eV above the valence-band top and 0.95 eV below the conduction-band bottom. It takes more than one electron at once (negative U), and there the charge +3 lies 0.65 eV higher. (+2/0) lies 5.73 eV above the valence-band top and 0.16 eV below the conduction-band bottom. It takes more than one electron at once, but there the charge +1 lies 0.09 eV higher by a hydrogen-like estimate, so near that a negative U isn't shown. No negative state was found to be stable in the gap.", "Counting from the valence-band top, the study from r²SCAN's energies, in HSE06's gap of 4.6 eV, has (+4/+2) at 3.92 eV; (+2/+1) shallow, about 0.071 eV from the conduction-band bottom by a hydrogen-like model; (+1/0) shallow, about 0.018 eV from the conduction-band bottom by a hydrogen-like model. That puts (+4/+2) 0.72 eV below HSE06's conduction-band bottom.", "At a charge of +2, it has 3 O at 1.64 Å, and one Ga atom has moved 1.5 Å away from it. At a charge of +4, it has 6 O at 1.78 Å. At a charge of 0, it has 3 O at 1.78 Å, and 2 Ga atoms have moved 0.8 Å away from it.", "The defect's own relaxation in DD-RSH-CAM gained 0.06 eV at +4, 0.06 eV at +3, 0.05 eV at +2, 0.23 eV at +1 and 0.06 eV at 0.", "A charge of +1 came out stable in r²SCAN, and here its energy is only an estimate, so the level that skips it may be false.", "In our tests on oxides of Zn, Cd or main-group metals, DD-RSH-CAM's gap was usually wider than the measured one, in nine of them by 0.7 eV on average. So this gap may be too wide, and levels may lie nearer one edge or both than is given."]}, "run_times": ["HSE06 single point, with a search for lower states, in our DFT code (80 atoms): 212 s on 8 vCPUs (AMD EPYC).", "HSE06 relaxation, with a search for lower states, in our DFT code, 4 runs (80 to 81 atoms): 111 to 1,623 s each on 8 vCPUs (AMD EPYC, Intel Xeon).", "HSE06 band edges of the host in our DFT code (10 atoms): 11 s on 16 vCPUs (AMD EPYC).", "HSE06 relaxation of the host's own cell in our DFT code (10 atoms): 19 s on 8 vCPUs (AMD EPYC).", "HSE06 relaxation, with a search for lower states, in our DFT code, 3 runs (81 atoms): 15 to 20 s each on one H200.", "DD-RSH-CAM single point, with a search for lower states, in our DFT code (80 atoms): 341 s on 8 vCPUs (AMD EPYC).", "DD-RSH-CAM relaxation, with a search for lower states, in our DFT code, 4 runs (80 to 81 atoms): 235 to 1,043 s each on 8 vCPUs (AMD EPYC, Intel Xeon).", "DD-RSH-CAM band edges of the host in our DFT code (10 atoms): 16 s on 16 vCPUs (AMD EPYC).", "DD-RSH-CAM relaxation of the host's own cell in our DFT code (10 atoms): 51 s on 8 vCPUs (AMD EPYC).", "DD-RSH-CAM band edges of the host in our DFT code (10 atoms): 34 s on 8 vCPUs (AMD EPYC).", "DD-RSH-CAM relaxation, with a search for lower states, in our DFT code, 3 runs (81 atoms): 28 to 49 s each on one H200.", "HSE06 single point of a reference in our DFT code (2 atoms): 11 s on 8 vCPUs (AMD EPYC).", "r²SCAN single point, with a search for lower states, in our DFT code, 3 runs (80 to 81 atoms): 33 to 70 s each on 8 vCPUs (AMD EPYC, Intel Xeon).", "r²SCAN single point of a reference in our DFT code (2 atoms): 3 s on 8 vCPUs (AMD EPYC)."]}